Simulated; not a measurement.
{"formula": "Cs6HI3Cl2", "space_group": "C2/m", "property": "electric field gradients and quadrupole couplings", "method": {"name": "r²SCAN+rVV10", "program": "dft", "known_error": "In our tests on 74 crystals, 83 quadrupole couplings of various elements lay typically 10% from the measured ones, and within 25% four times in five, though small ones can be far off."}, "notes": ["The gradients are for atoms at rest. Vzz is the tensor's principal value of largest size. A coupling is the size of eQVzz/h, for the isotope's tabulated quadrupole moment Q (Stone, IAEA, INDC(NDS)-0833, 2021). A site's number counts its element's sites in the structure's order.", "Spin–orbit coupling is left out, which can move the gradients at and beside I. In our tests it moved some heavy elements' by next to nothing, and Bi's in Bi₂Se₃ by over half.", "Our tests had no ²H.", "The remaining notes are on the crystal's structure and ground state.", "The gap in r²SCAN+rVV10 is typically 20 to 30% too narrow, by our tests."], "caution": "Some of these results are doubtful; see the notes after them.", "structure": {"cell": {"a": 8.808, "b": 15.23, "c": 8.85, "beta": 109.4}, "sites": [["Cs", "4i", 0.2492, 0, 0.7827], ["Cs", "8j", 0.2303, 0.1604, 0.2107], ["H", "2a", 0, 0, 0], ["I", "2d", 0, 0.5, 0.5], ["I", "4h", 0, 0.1728, 0.5], ["Cl", "4g", 0, 0.3347, 0]], "relaxed_in": "r²SCAN+rVV10", "starting_structure": "a calculated one from the Alexandria database"}, "values": {"sites": {"Cs1": {"Vzz_1e21_V_per_m2": 1.56, "asymmetry": 0.36, "isotope": "133Cs", "quadrupole_coupling_size_MHz": 0.129, "highest_NQR_line_MHz": 0.027}, "Cs2": {"Vzz_1e21_V_per_m2": 1.1, "asymmetry": 0.74, "isotope": "133Cs", "quadrupole_coupling_size_MHz": 0.091, "highest_NQR_line_MHz": 0.018}, "H": {"Vzz_1e21_V_per_m2": -0.014, "asymmetry": 0.45, "isotope": "2H", "quadrupole_coupling_size_MHz": 0.001, "highest_NQR_line_MHz": 0.0008}, "I1": {"Vzz_1e21_V_per_m2": 3.32, "asymmetry": 0.92, "isotope": "127I", "quadrupole_coupling_size_MHz": 55.3, "highest_NQR_line_MHz": 14.8}, "I2": {"Vzz_1e21_V_per_m2": 3.49, "asymmetry": 0.42, "isotope": "127I", "quadrupole_coupling_size_MHz": 58.1, "highest_NQR_line_MHz": 16.9}, "Cl": {"Vzz_1e21_V_per_m2": -0.66, "asymmetry": 0.03, "Vzz_axis": "at 57° to its shortest bond (to Cs)", "isotope": "35Cl", "quadrupole_coupling_size_MHz": 1.31, "highest_NQR_line_MHz": 0.656}}}, "ground_state": {"method": "r²SCAN+rVV10", "program": "dft", "energy_above_hull_meV_per_atom": 53, "magnetic_order": "none"}, "notes_on_the_results": {"notes": ["By Löwdin's projections, Cl's p orbital along the axis of Vzz holds 1.85 electrons, and the two across it 1.83 each on average. These counts move charge from anions to cations, so they compare only between sites with like neighbours, and to about 0.03 electron. In our tests an imbalance of under 0.2 electron followed the gradient poorly.", "Where the asymmetry is near 1, Vzz's sign and axis say little."]}, "run_times": {"this_property": ["r²SCAN+rVV10 single point with electric field gradients (12 atoms, 84 k-points): 16 s on 16 vCPUs (Intel Xeon).", "r²SCAN+rVV10 single point (12 atoms, 84 k-points): 20 s on 16 vCPUs (Intel Xeon).", "Together these used 9.6 vCPU-minutes."]}}